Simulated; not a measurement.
{"formula": "C5H4AgF3N2O3S", "space_group": "C2/c", "property": "band gap", "method": {"name": "HSE06, without phonons or spin–orbit coupling, but for the values that name the coupling", "program": "dft", "known_error": "In our tests on 80 compounds of Cu or Ag, HSE06 missed the measured gap by 0.35 eV on average, and was usually too narrow."}, "notes": ["Coordinates of k are in the reciprocal axes of the conventional cell."], "values": {"band_gap_eV": 3.09, "gap_type": "direct", "valence_top_at": "zone-boundary point k = (1, 0, 0)", "conduction_bottom_at": "zone-boundary point k = (1, 0, 0)", "least_direct_gap_eV": 3.09, "band_gap_with_spin_orbit_eV": 3.07}, "structure": {"cell": {"a": 17.877, "b": 5.166, "c": 18.887, "beta": 92.52}, "sites": [["Ag", "8f", 0.219, 0.1046, 0.2145], ["C", "8f", 0.0403, 0.1917, 0.6308], ["C", "8f", 0.119, 0.1737, 0.4233], ["C", "8f", 0.1313, 0.1959, 0.3513], ["C", "8f", 0.1505, 0.0348, 0.959], ["C", "8f", 0.1919, 0.2082, 0.9201], ["O", "8f", 0.1157, 0.4293, 0.0775], ["O", "8f", 0.134, 0.4777, 0.7049], ["O", "8f", 0.1845, 0.1849, 0.6169], ["N", "8f", 0.1722, 0.0255, 0.3171], ["N", "8f", 0.2021, 0.1781, 0.8514], ["H", "8f", 0.0855, 0.3159, 0.4498], ["H", "8f", 0.1092, 0.3527, 0.3186], ["H", "8f", 0.1434, 0.0679, 0.0147], ["H", "8f", 0.2182, 0.3786, 0.9436], ["S", "8f", 0.1281, 0.3797, 0.6326], ["F", "8f", 0.0178, 0.343, 0.8534], ["F", "8f", 0.0263, 0.0947, 0.5658], ["F", "8f", 0.0439, -0.0033, 0.6771]], "relaxed_in": "r²SCAN+rVV10", "starting_structure": "a measured one from the Crystallography Open Database"}, "ground_state": {"method": "r²SCAN+rVV10", "program": "dft", "energy_above_hull_meV_per_atom": 325, "band_gap_eV": 1.85, "magnetic_order": "none"}, "notes_on_the_results": {"notes": ["The gap with spin–orbit coupling is HSE06's, less the 0.02 eV that the coupling takes from the gap in r²SCAN on this structure.", "The remaining notes are on the crystal's structure and ground state.", "Its volume ends 9% smaller than in the measured structure from which it began. The calculation leaves out thermal and zero-point expansion."]}, "run_times": {"this_property": ["HSE06 single point with band energies (76 atoms, 15 k-points, bands at 5 k-points): 37 s on 32 vCPUs (AMD EPYC).", "r²SCAN single point, 2 runs (76 atoms): 15 s (15 k-points) and 40 s (48 k-points) on 16 vCPUs (Intel Xeon).", "r²SCAN single point with band energies, 2 runs (76 atoms, 15 k-points): 12 s (bands at 5 k-points) and 39 s (bands at 36 k-points) on 16 vCPUs (Intel Xeon).", "r²SCAN+SOC single point with band energies (76 atoms, 15 k-points, with a search for the band edges over many further k-points): 2.0 min on 16 vCPUs (Intel Xeon).", "Together these used 81 vCPU-minutes.", "Of these, the runs added for a study of the band edges with spin–orbit coupling (methods run: r²SCAN, r²SCAN+SOC) used 61 vCPU-minutes.", "A calculation may also rest on runs that weren't added for it."]}}